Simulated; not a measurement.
{"formula": "La2MgAlO6", "space_group": "R-3", "property": "Bader charges", "method": {"name": "r²SCAN, with Bader's analysis of the density", "program": "our DFT code", "known_error": "In our tests on over 100 crystals, our DFT code's and VASP's mean charges of an element differed by 0.01 e in the median, and by about 0.3 e at most, in perchlorates, where our DFT code's match a calculation with all the electrons."}, "notes": ["A Bader charge is not an oxidation state: in a salt it's usually smaller, and in an alloy it also counts how the atoms share the space.", "Our own script averages the atoms' charges, and gives any maximum of the density on a bond between two like atoms of a non-metal or metalloid to those atoms.", "Electrons between the atoms, as in an electride, count as an atom's unless the density has a maximum there.", "The remaining notes are on the crystal's structure and ground state.", "r²SCAN can give a metal moments that are too large, or that the real one lacks, and can choose the wrong order."], "caution": "The crystal's structure or ground state is in some doubt; see the notes after the results.", "values": {"mean_charges_e": {"La": 2.14, "Mg": 1.75, "Al": 2.59, "O": -1.44}, "mean_basin_volumes_Å3": {"La": 17.2, "Mg": 4.2, "Al": 3.1, "O": 12.4}}, "structure": {"cell": {"a": 5.522, "c": 13.168}, "sites": [["La", "6c", 0, 0, 0.2506], ["Mg", "3a", 0, 0, 0], ["Al", "3b", 0, 0, 0.5], ["O", "18f", 0.0137, 0.4467, 0.2476]], "relaxed_in": "r²SCAN", "starting_structure": "a calculated one from the Alexandria database"}, "ground_state": {"method": "r²SCAN", "program": "our DFT code", "energy_above_hull_meV_per_atom": 89, "magnetic_order": "ferromagnetic"}, "notes_on_the_results": {"notes": ["The remaining notes are on the crystal's structure and ground state.", "The crystal's carriers and moments are those of holes in its anions' p bands. A functional without exact exchange spreads such holes too far, and so can a hybrid on the same symmetric structure. A real crystal would probably trap them, on single anions or in bonds between two, and not be a magnetic metal."]}, "run_times": {"this_property": ["Our DFT code, r²SCAN single point with Bader charges (10 atoms, 9×9×9 k-mesh, spin-polarised): 17 s on 16 vCPUs (AMD EPYC)."]}}